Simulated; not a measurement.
{"material": "amorphous Sc₀.₇Tm₀.₃O₀.₉₁N₀.₃₉ on GaN", "family": "amorphous insulators on GaN and silicon carbide", "design": {"channel": "GaN", "host": "Sc", "guest": "Tm", "share": 0.3, "nitrogen": 0.3}, "what": "one periodic stack of amorphous Sc₀.₇Tm₀.₃O₀.₉₁N₀.₃₉ and GaN(0001), with two interfaces", "formula": "Ga120Sc35Tm15H18N142O51", "method": "Quenched from the melt with the learned potential PET-MAD, and partly relaxed in r²SCAN (our DFT code) with the channel's inner planes held. The barriers use this stack's line-up, HSE06 edges for the channel, and dielectric-dependent PBE0 edges for the vibrating glass. The channel is two mirrored halves, whose backs are capped with hydrogen and face each other across a gap.", "check_against_measurements": {"summary": "Barriers for holes were compared with 18 photoemission values from three groups, mostly of simple oxides on GaN. A change of insulator within one group's values was 0.63 eV off, against 1.03 eV for predicting no change, but among the metal oxides alone it was hardly better than predicting no change. Barriers for electrons failed the same check (1.6 eV off, no better than no change), and oxynitrides, the interface's own dipole and the other properties are unchecked.", "properties": {"barrier for holes": {"bar": "missed, with an error in a change of 0.63 eV, where 0.5 was allowed and predicting no change gives 1.03", "least_change_taken_as_resolved": "0.65 eV"}}, "failed": {"barrier for electrons": "an error in a change of 1.63 eV, against a bar of 0.50 and 1.60 for predicting no change"}}, "known_limit": "Against 12 measured cases on GaN and SiC, ten of this method's conduction edges were within about 0.8 eV, as often high as low. MgO's was about 3 eV too low, and that of an oxide of Al and Ti 1.5 eV too high. So a change in the barrier for electrons between insulators was no better than predicting none. Where our DFT code holds a lanthanide's 4f shell in the core, it uses pslibrary's PAW files with an added f projector. That projector was set by agreement with VASP, so a repeat in VASP isn't wholly independent.", "caveats": ["The learned potential treated Tm as Lu. DFT has Tm with its 4f shell in the core, so the edges leave out any 4f levels.", "By our own rule, a cell is partly crystallised if its cations' strongest Bragg peak is over half a perfect crystal's. Glassy ones have 0.15 to 0.4 of it, and some lie between.", "The hybrid's gaps of these glasses can miss those of real films by about 2 eV either way. Silica's is 9.9 eV against a measured 8.9 (Afanas'ev and Stesmans, 2000), and MgO's barriers on GaN are 2.3 eV for holes and 0.1 for electrons, against a measured 1.2 and 2.8 (Supardan and colleagues, 2019)."], "quench_ps": 13.8, "partly_crystallised": false, "strongest_bragg_peak_of_the_cations": 0.278, "barriers_ev": {"electrons": 1.583, "holes": -0.902}, "r2scan_gap_at_one_k_point_ev": 1.053, "largest_force_left_ev_angstrom": 0.035, "structure_from_learned_potential": {"lattice_angstrom": [[9.567, 5.524, 0.0], [-9.567, 5.524, 0.0], [0.0, 0.0, 47.395]], "sites_fractional": [["Ga", 0.9985, 0.5017, 0.5908], ["Ga", 0.164, 0.8354, 0.5955], ["Ga", 0.0039, 0.999, 0.5918], ["Ga", 0.1529, 0.3221, 0.5923], ["Ga", 0.3315, 0.6657, 0.5849], ["Ga", 0.3338, 0.1677, 0.5954], ["Ga", 0.4947, 0.4967, 0.5949], ["Ga", 0.671, 0.8376, 0.5946], ["Ga", 0.4926, 0.9924, 0.5941], ["Ga", 0.6608, 0.3327, 0.5928], ["Ga", 0.828, 0.6614, 0.5899], ["Ga", 0.8272, 0.1625, 0.5828], ["N", 0.1656, 0.6691, 0.5784], ["N", 0.3311, 0.9989, 0.5799], ["N", 0.1692, 0.167, 0.5787], ["N", 0.3232, 0.4936, 0.5794], ["N", 0.5016, 0.8323, 0.5792], ["N", 0.4958, 0.332, 0.5787], ["N", 0.6615, 0.6669, 0.5793], ["N", 0.8353, 0.9995, 0.577], ["N", 0.658, 0.1607, 0.579], ["N", 0.8296, 0.4959, 0.5776], ["N", 0.998, 0.8294, 0.5782], ["N", 0.9944, 0.3327, 0.5773], ["Ga", 0.1652, 0.6681, 0.5365], ["Ga", 0.3324, 0.0003, 0.5384], ["Ga", 0.168, 0.1665, 0.5375], ["Ga", 0.3329, 0.4976, 0.5369], ["Ga", 0.5026, 0.8356, 0.5368], ["Ga", 0.4985, 0.3327, 0.5379], ["Ga", 0.6653, 0.6663, 0.5378], ["Ga", 0.8339, 0.9974, 0.5359], ["Ga", 0.663, 0.1663, 0.5365], ["Ga", 0.8322, 0.4992, 0.5367], ["Ga", 0.0002, 0.8327, 0.5373], ["Ga", 0.0017, 0.3351, 0.5358], ["N", 0.0, 0.5, 0.5237], ["N", 0.1667, 0.8333, 0.5237], ["N", 0.0, 0.0, 0.5237], ["N", 0.1667, 0.3333, 0.5237], ["N", 0.3333, 0.6667, 0.5237], ["N", 0.3333, 0.1667, 0.5237], ["N", 0.5, 0.5, 0.5237], ["N", 0.6667, 0.8333, 0.5237], ["N", 0.5, 0.0, 0.5237], ["N", 0.6667, 0.3333, 0.5237], ["N", 0.8333, 0.6667, 0.5237], ["N", 0.8333, 0.1667, 0.5237], ["Ga", 0.0, 0.5, 0.4824], ["Ga", 0.1667, 0.8333, 0.4824], ["Ga", 0.0, 0.0, 0.4824], ["Ga", 0.1667, 0.3333, 0.4824], ["Ga", 0.3333, 0.6667, 0.4824], ["Ga", 0.3333, 0.1667, 0.4824], ["Ga", 0.5, 0.5, 0.4824], ["Ga", 0.6667, 0.8333, 0.4824], ["Ga", 0.5, 0.0, 0.4824], ["Ga", 0.6667, 0.3333, 0.4824], ["Ga", 0.8333, 0.6667, 0.4824], ["Ga", 0.8333, 0.1667, 0.4824], ["N", 0.1667, 0.6667, 0.4689], ["N", 0.3333, 1.0, 0.4689], ["N", 0.1667, 0.1667, 0.4689], ["N", 0.3333, 0.5, 0.4689], ["N", 0.5, 0.8333, 0.4689], ["N", 0.5, 0.3333, 0.4689], ["N", 0.6667, 0.6667, 0.4689], ["N", 0.8333, 1.0, 0.4689], ["N", 0.6667, 0.1667, 0.4689], ["N", 0.8333, 0.5, 0.4689], ["N", 0.0, 0.8333, 0.4689], ["N", 1.0, 0.3333, 0.4689], ["Ga", 0.1667, 0.6667, 0.4276], ["Ga", 0.3333, 1.0, 0.4276], ["Ga", 0.1667, 0.1667, 0.4276], ["Ga", 0.3333, 0.5, 0.4276], ["Ga", 0.5, 0.8333, 0.4276], ["Ga", 0.5, 0.3333, 0.4276], ["Ga", 0.6667, 0.6667, 0.4276], ["Ga", 0.8333, 1.0, 0.4276], ["Ga", 0.6667, 0.1667, 0.4276], ["Ga", 0.8333, 0.5, 0.4276], ["Ga", 0.0, 0.8333, 0.4276], ["Ga", 1.0, 0.3333, 0.4276], ["N", 0.0, 0.5, 0.4141], ["N", 0.1667, 0.8333, 0.4141], ["N", 0.0, 0.0, 0.4141], ["N", 0.1667, 0.3333, 0.4141], ["N", 0.3333, 0.6667, 0.4141], ["N", 0.3333, 0.1667, 0.4141], ["N", 0.5, 0.5, 0.4141], ["N", 0.6667, 0.8333, 0.4141], ["N", 0.5, 0.0, 0.4141], ["N", 0.6667, 0.3333, 0.4141], ["N", 0.8333, 0.6667, 0.4141], ["N", 0.8333, 0.1667, 0.4141], ["Ga", 0.0, 0.5, 0.3728], ["Ga", 0.1667, 0.8333, 0.3728], ["Ga", 0.0, 0.0, 0.3728], ["Ga", 0.1667, 0.3333, 0.3728], ["Ga", 0.3333, 0.6667, 0.3728], ["Ga", 0.3333, 0.1667, 0.3728], ["Ga", 0.5, 0.5, 0.3728], ["Ga", 0.6667, 0.8333, 0.3728], ["Ga", 0.5, 0.0, 0.3728], ["Ga", 0.6667, 0.3333, 0.3728], ["Ga", 0.8333, 0.6667, 0.3728], ["Ga", 0.8333, 0.1667, 0.3728], ["N", 0.1667, 0.6667, 0.3593], ["N", 0.3333, 1.0, 0.3593], ["N", 0.1667, 0.1667, 0.3593], ["N", 0.3333, 0.5, 0.3593], ["N", 0.5, 0.8333, 0.3593], ["N", 0.5, 0.3333, 0.3593], ["N", 0.6667, 0.6667, 0.3593], ["N", 0.8333, 1.0, 0.3593], ["N", 0.6667, 0.1667, 0.3593], ["N", 0.8333, 0.5, 0.3593], ["N", 0.0, 0.8333, 0.3593], ["N", 1.0, 0.3333, 0.3593], ["H", 0.3333, 1.0, 0.3378], ["H", 0.1667, 0.1667, 0.3378], ["H", 0.3333, 0.5, 0.3378], ["H", 0.5, 0.8333, 0.3378], ["H", 0.6667, 0.6667, 0.3378], ["H", 0.6667, 0.1667, 0.3378], ["H", 0.8333, 0.5, 0.3378], ["H", 0.0, 0.8333, 0.3378], ["H", 1.0, 0.3333, 0.3378], ["Ga", 0.0065, 0.5099, 0.9993], ["Ga", 0.1796, 0.8416, 0.9988], ["Ga", 0.0051, 0.0067, 0.0011], ["Ga", 0.1712, 0.3377, 0.0013], ["Ga", 0.3394, 0.6723, 0.0081], ["Ga", 0.3406, 0.1715, 0.0005], ["Ga", 0.5048, 0.5025, 0.0018], ["Ga", 0.6757, 0.8436, 0.0005], ["Ga", 0.5077, 0.0116, 0.9973], ["Ga", 0.6737, 0.3403, 0.9986], ["Ga", 0.8407, 0.675, 0.0005], ["Ga", 0.8389, 0.1772, 0.0004], ["N", 0.1719, 0.6722, 0.0141], ["N", 0.3423, 0.0061, 0.0137], ["N", 0.173, 0.1717, 0.014], ["N", 0.3385, 0.5044, 0.0145], ["N", 0.5064, 0.8425, 0.0124], ["N", 0.5072, 0.3375, 0.0139], ["N", 0.6723, 0.6739, 0.0135], ["N", 0.8398, 0.0101, 0.0139], ["N", 0.6719, 0.1739, 0.0132], ["N", 0.8391, 0.5069, 0.013], ["N", 0.0089, 0.84, 0.0132], ["N", 0.0054, 0.3427, 0.0135], ["Ga", 0.165, 0.6671, 0.0557], ["Ga", 0.3347, 0.0008, 0.0546], ["Ga", 0.1677, 0.1667, 0.0551], ["Ga", 0.3338, 0.4987, 0.0562], ["Ga", 0.5031, 0.8373, 0.0554], ["Ga", 0.5011, 0.333, 0.055], ["Ga", 0.668, 0.6678, 0.0549], ["Ga", 0.8348, 0.002, 0.0551], ["Ga", 0.667, 0.1678, 0.0545], ["Ga", 0.8334, 0.5002, 0.0545], ["Ga", 0.0015, 0.8342, 0.0546], ["Ga", 0.0002, 0.3345, 0.0548], ["N", 0.0, 0.5, 0.0683], ["N", 0.1667, 0.8333, 0.0683], ["N", 0.0, 0.0, 0.0683], ["N", 0.1667, 0.3333, 0.0683], ["N", 0.3333, 0.6667, 0.0683], ["N", 0.3333, 0.1667, 0.0683], ["N", 0.5, 0.5, 0.0683], ["N", 0.6667, 0.8333, 0.0683], ["N", 0.5, 0.0, 0.0683], ["N", 0.6667, 0.3333, 0.0683], ["N", 0.8333, 0.6667, 0.0683], ["N", 0.8333, 0.1667, 0.0683], ["Ga", 0.0, 0.5, 0.1096], ["Ga", 0.1667, 0.8333, 0.1096], ["Ga", 0.0, 0.0, 0.1096], ["Ga", 0.1667, 0.3333, 0.1096], ["Ga", 0.3333, 0.6667, 0.1096], ["Ga", 0.3333, 0.1667, 0.1096], ["Ga", 0.5, 0.5, 0.1096], ["Ga", 0.6667, 0.8333, 0.1096], ["Ga", 0.5, 0.0, 0.1096], ["Ga", 0.6667, 0.3333, 0.1096], ["Ga", 0.8333, 0.6667, 0.1096], ["Ga", 0.8333, 0.1667, 0.1096], ["N", 0.1667, 0.6667, 0.1231], ["N", 0.3333, 1.0, 0.1231], ["N", 0.1667, 0.1667, 0.1231], ["N", 0.3333, 0.5, 0.1231], ["N", 0.5, 0.8333, 0.1231], ["N", 0.5, 0.3333, 0.1231], ["N", 0.6667, 0.6667, 0.1231], ["N", 0.8333, 1.0, 0.1231], ["N", 0.6667, 0.1667, 0.1231], ["N", 0.8333, 0.5, 0.1231], ["N", 0.0, 0.8333, 0.1231], ["N", 1.0, 0.3333, 0.1231], ["Ga", 0.1667, 0.6667, 0.1644], ["Ga", 0.3333, 1.0, 0.1644], ["Ga", 0.1667, 0.1667, 0.1644], ["Ga", 0.3333, 0.5, 0.1644], ["Ga", 0.5, 0.8333, 0.1644], ["Ga", 0.5, 0.3333, 0.1644], ["Ga", 0.6667, 0.6667, 0.1644], ["Ga", 0.8333, 1.0, 0.1644], ["Ga", 0.6667, 0.1667, 0.1644], ["Ga", 0.8333, 0.5, 0.1644], ["Ga", 0.0, 0.8333, 0.1644], ["Ga", 1.0, 0.3333, 0.1644], ["N", 0.0, 0.5, 0.1779], ["N", 0.1667, 0.8333, 0.1779], ["N", 0.0, 0.0, 0.1779], ["N", 0.1667, 0.3333, 0.1779], ["N", 0.3333, 0.6667, 0.1779], ["N", 0.3333, 0.1667, 0.1779], ["N", 0.5, 0.5, 0.1779], ["N", 0.6667, 0.8333, 0.1779], ["N", 0.5, 0.0, 0.1779], ["N", 0.6667, 0.3333, 0.1779], ["N", 0.8333, 0.6667, 0.1779], ["N", 0.8333, 0.1667, 0.1779], ["Ga", 0.0, 0.5, 0.2192], ["Ga", 0.1667, 0.8333, 0.2192], ["Ga", 0.0, 0.0, 0.2192], ["Ga", 0.1667, 0.3333, 0.2192], ["Ga", 0.3333, 0.6667, 0.2192], ["Ga", 0.3333, 0.1667, 0.2192], ["Ga", 0.5, 0.5, 0.2192], ["Ga", 0.6667, 0.8333, 0.2192], ["Ga", 0.5, 0.0, 0.2192], ["Ga", 0.6667, 0.3333, 0.2192], ["Ga", 0.8333, 0.6667, 0.2192], ["Ga", 0.8333, 0.1667, 0.2192], ["N", 0.1667, 0.6667, 0.2327], ["N", 0.3333, 1.0, 0.2327], ["N", 0.1667, 0.1667, 0.2327], ["N", 0.3333, 0.5, 0.2327], ["N", 0.5, 0.8333, 0.2327], ["N", 0.5, 0.3333, 0.2327], ["N", 0.6667, 0.6667, 0.2327], ["N", 0.8333, 1.0, 0.2327], ["N", 0.6667, 0.1667, 0.2327], ["N", 0.8333, 0.5, 0.2327], ["N", 0.0, 0.8333, 0.2327], ["N", 1.0, 0.3333, 0.2327], ["H", 0.3333, 1.0, 0.2542], ["H", 0.1667, 0.1667, 0.2542], ["H", 0.3333, 0.5, 0.2542], ["H", 0.5, 0.8333, 0.2542], ["H", 0.6667, 0.6667, 0.2542], ["H", 0.6667, 0.1667, 0.2542], ["H", 0.8333, 0.5, 0.2542], ["H", 0.0, 0.8333, 0.2542], ["H", 1.0, 0.3333, 0.2542], ["Sc", 0.8323, 0.3498, 0.65], ["N", 0.0903, 0.6205, 0.745], ["O", 0.3462, 0.1783, 0.9614], ["O", 0.5604, 0.536, 0.759], ["Sc", 0.9924, 0.6579, 0.6535], ["O", 0.4412, 0.949, 0.8032], ["O", 0.88, 0.073, 0.822], ["O", 0.8394, 0.1915, 0.9605], ["O", 0.8478, 0.3706, 0.9095], ["O", 0.8617, 0.4945, 0.8564], ["Tm", 0.2606, 0.9724, 0.8122], ["Sc", 0.9418, 0.6298, 0.7167], ["N", 0.1782, 0.0118, 0.9136], ["N", 0.2353, 0.9659, 0.7659], ["Sc", 0.1848, 0.7027, 0.928], ["N", 0.1996, 0.8449, 0.9597], ["Sc", 0.2964, 0.8066, 0.6608], ["O", 0.1031, 0.3084, 0.6308], ["Sc", 0.9368, 0.1288, 0.6483], ["N", 0.1048, 0.827, 0.8428], ["O", 0.892, 0.7609, 0.737], ["O", 0.7135, 0.512, 0.808], ["O", 0.0112, 0.707, 0.9129], ["Sc", 0.2818, 0.7647, 0.7605], ["O", 0.2247, 0.1247, 0.7044], ["Sc", 0.8427, 0.5303, 0.9351], ["O", 0.3377, 0.9774, 0.6821], ["O", 0.3354, 0.1501, 0.6348], ["N", 0.084, 0.0845, 0.8619], ["O", 0.5272, 0.0436, 0.9589], ["Sc", 0.2877, 0.2086, 0.7739], ["O", 0.1212, 0.0858, 0.8005], ["Sc", 0.7632, 0.6197, 0.7715], ["O", 0.9492, 0.8026, 0.6805], ["Tm", 0.5196, 0.8156, 0.8104], ["Sc", 0.8784, 0.9095, 0.7115], ["O", 0.1679, 0.3345, 0.9631], ["O", 0.2395, 0.4239, 0.6913], ["N", 0.3777, 0.6687, 0.733], ["Sc", 0.509, 0.389, 0.8169], ["N", 0.1555, 0.8228, 0.6349], ["N", 0.4701, 0.4851, 0.6335], ["N", 0.7043, 0.1347, 0.7513], ["Sc", 0.833, 0.0303, 0.9396], ["O", 0.3262, 0.3782, 0.802], ["O", 0.1223, 0.663, 0.6855], ["Sc", 0.9572, 0.9468, 0.8277], ["O", 0.6844, 0.3551, 0.959], ["O", 0.3426, 0.6615, 0.7901], ["N", 0.7556, 0.1524, 0.668], ["Sc", 0.3527, 0.0675, 0.7205], ["O", 0.0244, 0.3233, 0.8584], ["Sc", 0.9365, 0.1348, 0.8773], ["O", 0.5036, 0.4983, 0.9633], ["N", 0.5143, 0.1971, 0.9081], ["Sc", 0.0421, 0.86, 0.9434], ["O", 0.5515, 0.7709, 0.8521], ["Sc", 0.1173, 0.2258, 0.7162], ["Tm", 0.1636, 0.0147, 0.6622], ["Sc", 0.8504, 0.8303, 0.6462], ["O", 0.8377, 0.7669, 0.86], ["O", 0.4274, 0.1893, 0.805], ["Tm", 0.7595, 0.257, 0.7119], ["O", 0.0023, 0.0099, 0.9614], ["Sc", 0.5158, 0.1048, 0.7725], ["Tm", 0.5388, 0.8693, 0.8908], ["Sc", 0.9509, 0.4253, 0.7592], ["O", 0.9986, 0.5048, 0.6296], ["O", 0.3575, 0.8531, 0.9104], ["N", 0.0093, 0.0043, 0.631], ["N", 0.6591, 0.3269, 0.6322], ["Sc", 0.5813, 0.4059, 0.7272], ["O", 0.6578, 0.8795, 0.7758], ["Sc", 0.1786, 0.18, 0.9393], ["Tm", 0.8525, 0.0946, 0.7756], ["Tm", 0.3141, 0.2007, 0.8812], ["O", 0.8469, 0.6888, 0.9606], ["O", 0.9972, 0.3152, 0.7877], ["O", 0.9831, 0.0762, 0.684], ["Tm", 0.0996, 0.2686, 0.8202], ["Tm", 0.2927, 0.4839, 0.6494], ["Sc", 0.0277, 0.9153, 0.7652], ["O", 0.8176, 0.6477, 0.6303], ["Sc", 0.1758, 0.5499, 0.7117], ["O", 0.3306, 0.3215, 0.9148], ["O", 0.9894, 0.3525, 0.7226], ["Sc", 0.6739, 0.1822, 0.9311], ["N", 0.6789, 0.5236, 0.9117], ["O", 0.4832, 0.9672, 0.6339], ["O", 0.5573, 0.243, 0.6986], ["Sc", 0.8972, 0.6623, 0.8315], ["N", 0.7186, 0.8949, 0.6327], ["Tm", 0.616, 0.6297, 0.8725], ["O", 0.016, 0.5284, 0.9599], ["O", 0.5833, 0.5323, 0.696], ["Sc", 0.5917, 0.908, 0.739], ["Sc", 0.9987, 0.4678, 0.877], ["O", 0.6668, 0.8544, 0.7031], ["O", 0.0133, 0.1787, 0.917], ["Sc", 0.0504, 0.8746, 0.8793], ["Sc", 0.373, 0.5252, 0.7655], ["O", 0.8383, 0.483, 0.6797], ["Tm", 0.5056, 0.1481, 0.6563], ["N", 0.7334, 0.048, 0.9046], ["N", 0.785, 0.4622, 0.7411], ["N", 0.9028, 0.7893, 0.7969], ["Tm", 0.65, 0.6683, 0.9416], ["N", 0.5034, 0.3963, 0.859], ["O", 0.2537, 0.3344, 0.7477], ["N", 0.9695, 0.0484, 0.7434], ["O", 0.5647, 0.7122, 0.9072], ["N", 0.4132, 0.7091, 0.6656], ["Sc", 0.3583, 0.016, 0.9334], ["Sc", 0.6095, 0.9225, 0.6611], ["Tm", 0.6374, 0.4887, 0.6554], ["Tm", 0.6672, 0.3738, 0.8804], ["O", 0.694, 0.8589, 0.9619], ["O", 0.4358, 0.9486, 0.7404], ["Sc", 0.4865, 0.6477, 0.6997], ["Sc", 0.503, 0.3476, 0.9366], ["O", 0.4552, 0.2275, 0.7497], ["Tm", 0.0308, 0.3651, 0.9376], ["O", 0.1429, 0.5281, 0.9076]]}, "structure_after_r2scan": {"lattice_angstrom": [[9.567, 5.524, 0.0], [-9.567, 5.524, 0.0], [0.0, 0.0, 47.395]], "sites_fractional": [["Ga", 0.9973, 0.5, 0.5906], ["Ga", 0.1624, 0.8322, 0.5958], ["Ga", 0.0018, 0.9946, 0.592], ["Ga", 0.1488, 0.3177, 0.5924], ["Ga", 0.3314, 0.6649, 0.586], ["Ga", 0.3321, 0.1651, 0.5953], ["Ga", 0.495, 0.4935, 0.5967], ["Ga", 0.6706, 0.8362, 0.5947], ["Ga", 0.491, 0.9902, 0.5943], ["Ga", 0.6599, 0.331, 0.5929], ["Ga", 0.8267, 0.6585, 0.5908], ["Ga", 0.8254, 0.1607, 0.5831], ["N", 0.1653, 0.667, 0.5782], ["N", 0.3299, 0.9966, 0.5798], ["N", 0.1671, 0.164, 0.5786], ["N", 0.322, 0.4913, 0.5804], ["N", 0.5012, 0.8309, 0.5791], ["N", 0.4944, 0.3303, 0.5788], ["N", 0.6604, 0.6645, 0.5797], ["N", 0.8348, 0.9985, 0.577], ["N", 0.6564, 0.1582, 0.5786], ["N", 0.8289, 0.4948, 0.5775], ["N", 0.996, 0.8254, 0.5781], ["N", 0.9927, 0.331, 0.5769], ["Ga", 0.1655, 0.6681, 0.5369], ["Ga", 0.3322, 0.9999, 0.5387], ["Ga", 0.1678, 0.166, 0.5378], ["Ga", 0.3329, 0.4973, 0.5377], ["Ga", 0.5024, 0.8352, 0.5372], ["Ga", 0.4982, 0.3326, 0.5383], ["Ga", 0.6652, 0.6659, 0.5384], ["Ga", 0.8341, 0.9976, 0.5362], ["Ga", 0.6626, 0.166, 0.5368], ["Ga", 0.8321, 0.4995, 0.537], ["Ga", 0.9999, 0.8319, 0.5376], ["Ga", 0.0012, 0.3349, 0.536], ["N", 0.0, 0.5, 0.5237], ["N", 0.1667, 0.8333, 0.5237], ["N", 0.0, 0.0, 0.5237], ["N", 0.1667, 0.3333, 0.5237], ["N", 0.3333, 0.6667, 0.5237], ["N", 0.3333, 0.1667, 0.5237], ["N", 0.5, 0.5, 0.5237], ["N", 0.6667, 0.8333, 0.5237], ["N", 0.5, 0.0, 0.5237], ["N", 0.6667, 0.3333, 0.5237], ["N", 0.8333, 0.6667, 0.5237], ["N", 0.8333, 0.1667, 0.5237], ["Ga", 0.0, 0.5, 0.4824], ["Ga", 0.1667, 0.8333, 0.4824], ["Ga", 0.0, 0.0, 0.4824], ["Ga", 0.1667, 0.3333, 0.4824], ["Ga", 0.3333, 0.6667, 0.4824], ["Ga", 0.3333, 0.1667, 0.4824], ["Ga", 0.5, 0.5, 0.4824], ["Ga", 0.6667, 0.8333, 0.4824], ["Ga", 0.5, 0.0, 0.4824], ["Ga", 0.6667, 0.3333, 0.4824], ["Ga", 0.8333, 0.6667, 0.4824], ["Ga", 0.8333, 0.1667, 0.4824], ["N", 0.1667, 0.6667, 0.4689], ["N", 0.3333, 1.0, 0.4689], ["N", 0.1667, 0.1667, 0.4689], ["N", 0.3333, 0.5, 0.4689], ["N", 0.5, 0.8333, 0.4689], ["N", 0.5, 0.3333, 0.4689], ["N", 0.6667, 0.6667, 0.4689], ["N", 0.8333, 1.0, 0.4689], ["N", 0.6667, 0.1667, 0.4689], ["N", 0.8333, 0.5, 0.4689], ["N", 0.0, 0.8333, 0.4689], ["N", 1.0, 0.3333, 0.4689], ["Ga", 0.1667, 0.6667, 0.4276], ["Ga", 0.3333, 1.0, 0.4276], ["Ga", 0.1667, 0.1667, 0.4276], ["Ga", 0.3333, 0.5, 0.4276], ["Ga", 0.5, 0.8333, 0.4276], ["Ga", 0.5, 0.3333, 0.4276], ["Ga", 0.6667, 0.6667, 0.4276], ["Ga", 0.8333, 1.0, 0.4276], ["Ga", 0.6667, 0.1667, 0.4276], ["Ga", 0.8333, 0.5, 0.4276], ["Ga", 0.0, 0.8333, 0.4276], ["Ga", 1.0, 0.3333, 0.4276], ["N", 0.0, 0.5, 0.4141], ["N", 0.1667, 0.8333, 0.4141], ["N", 0.0, 0.0, 0.4141], ["N", 0.1667, 0.3333, 0.4141], ["N", 0.3333, 0.6667, 0.4141], ["N", 0.3333, 0.1667, 0.4141], ["N", 0.5, 0.5, 0.4141], ["N", 0.6667, 0.8333, 0.4141], ["N", 0.5, 0.0, 0.4141], ["N", 0.6667, 0.3333, 0.4141], ["N", 0.8333, 0.6667, 0.4141], ["N", 0.8333, 0.1667, 0.4141], ["Ga", 0.0, 0.5, 0.3728], ["Ga", 0.1667, 0.8333, 0.3728], ["Ga", 0.0, 0.0, 0.3728], ["Ga", 0.1667, 0.3333, 0.3728], ["Ga", 0.3333, 0.6667, 0.3728], ["Ga", 0.3333, 0.1667, 0.3728], ["Ga", 0.5, 0.5, 0.3728], ["Ga", 0.6667, 0.8333, 0.3728], ["Ga", 0.5, 0.0, 0.3728], ["Ga", 0.6667, 0.3333, 0.3728], ["Ga", 0.8333, 0.6667, 0.3728], ["Ga", 0.8333, 0.1667, 0.3728], ["N", 0.1667, 0.6667, 0.3593], ["N", 0.3333, 1.0, 0.3593], ["N", 0.1667, 0.1667, 0.3593], ["N", 0.3333, 0.5, 0.3593], ["N", 0.5, 0.8333, 0.3593], ["N", 0.5, 0.3333, 0.3593], ["N", 0.6667, 0.6667, 0.3593], ["N", 0.8333, 1.0, 0.3593], ["N", 0.6667, 0.1667, 0.3593], ["N", 0.8333, 0.5, 0.3593], ["N", 0.0, 0.8333, 0.3593], ["N", 1.0, 0.3333, 0.3593], ["H", 0.3333, 1.0, 0.3378], ["H", 0.1667, 0.1667, 0.3378], ["H", 0.3333, 0.5, 0.3378], ["H", 0.5, 0.8333, 0.3378], ["H", 0.6667, 0.6667, 0.3378], ["H", 0.6667, 0.1667, 0.3378], ["H", 0.8333, 0.5, 0.3378], ["H", 0.0, 0.8333, 0.3378], ["H", 1.0, 0.3333, 0.3378], ["Ga", 0.0046, 0.5065, 0.9988], ["Ga", 0.177, 0.8387, 0.9986], ["Ga", 0.0034, 0.0038, 0.0007], ["Ga", 0.1689, 0.3343, 0.0007], ["Ga", 0.3371, 0.6703, 0.0074], ["Ga", 0.3386, 0.1683, 0.9999], ["Ga", 0.5022, 0.4988, 0.0012], ["Ga", 0.674, 0.8405, 0.0002], ["Ga", 0.5055, 0.009, 0.997], ["Ga", 0.6714, 0.337, 0.998], ["Ga", 0.8386, 0.6716, 0.0001], ["Ga", 0.8364, 0.1736, 0.9998], ["N", 0.1696, 0.6691, 0.0142], ["N", 0.3405, 0.0039, 0.0137], ["N", 0.1715, 0.1689, 0.0139], ["N", 0.3364, 0.5022, 0.0142], ["N", 0.5049, 0.84, 0.0125], ["N", 0.5053, 0.3345, 0.0138], ["N", 0.6701, 0.6705, 0.0134], ["N", 0.8383, 0.0076, 0.0138], ["N", 0.6704, 0.1716, 0.0131], ["N", 0.8372, 0.5039, 0.0128], ["N", 0.006, 0.837, 0.0133], ["N", 0.0033, 0.3394, 0.0133], ["Ga", 0.1646, 0.6668, 0.0554], ["Ga", 0.3345, 0.0006, 0.0543], ["Ga", 0.1676, 0.1664, 0.0547], ["Ga", 0.3335, 0.4984, 0.0557], ["Ga", 0.5028, 0.8371, 0.055], ["Ga", 0.501, 0.3325, 0.0546], ["Ga", 0.6677, 0.6673, 0.0546], ["Ga", 0.8347, 0.0019, 0.0547], ["Ga", 0.6669, 0.1677, 0.0541], ["Ga", 0.8332, 0.4999, 0.0541], ["Ga", 0.001, 0.8338, 0.0544], ["Ga", 0.9999, 0.3341, 0.0544], ["N", 0.0, 0.5, 0.0683], ["N", 0.1667, 0.8333, 0.0683], ["N", 0.0, 0.0, 0.0683], ["N", 0.1667, 0.3333, 0.0683], ["N", 0.3333, 0.6667, 0.0683], ["N", 0.3333, 0.1667, 0.0683], ["N", 0.5, 0.5, 0.0683], ["N", 0.6667, 0.8333, 0.0683], ["N", 0.5, 0.0, 0.0683], ["N", 0.6667, 0.3333, 0.0683], ["N", 0.8333, 0.6667, 0.0683], ["N", 0.8333, 0.1667, 0.0683], ["Ga", 0.0, 0.5, 0.1096], ["Ga", 0.1667, 0.8333, 0.1096], ["Ga", 0.0, 0.0, 0.1096], ["Ga", 0.1667, 0.3333, 0.1096], ["Ga", 0.3333, 0.6667, 0.1096], ["Ga", 0.3333, 0.1667, 0.1096], ["Ga", 0.5, 0.5, 0.1096], ["Ga", 0.6667, 0.8333, 0.1096], ["Ga", 0.5, 0.0, 0.1096], ["Ga", 0.6667, 0.3333, 0.1096], ["Ga", 0.8333, 0.6667, 0.1096], ["Ga", 0.8333, 0.1667, 0.1096], ["N", 0.1667, 0.6667, 0.1231], ["N", 0.3333, 1.0, 0.1231], ["N", 0.1667, 0.1667, 0.1231], ["N", 0.3333, 0.5, 0.1231], ["N", 0.5, 0.8333, 0.1231], ["N", 0.5, 0.3333, 0.1231], ["N", 0.6667, 0.6667, 0.1231], ["N", 0.8333, 1.0, 0.1231], ["N", 0.6667, 0.1667, 0.1231], ["N", 0.8333, 0.5, 0.1231], ["N", 0.0, 0.8333, 0.1231], ["N", 1.0, 0.3333, 0.1231], ["Ga", 0.1667, 0.6667, 0.1644], ["Ga", 0.3333, 1.0, 0.1644], ["Ga", 0.1667, 0.1667, 0.1644], ["Ga", 0.3333, 0.5, 0.1644], ["Ga", 0.5, 0.8333, 0.1644], ["Ga", 0.5, 0.3333, 0.1644], ["Ga", 0.6667, 0.6667, 0.1644], ["Ga", 0.8333, 1.0, 0.1644], ["Ga", 0.6667, 0.1667, 0.1644], ["Ga", 0.8333, 0.5, 0.1644], ["Ga", 0.0, 0.8333, 0.1644], ["Ga", 1.0, 0.3333, 0.1644], ["N", 0.0, 0.5, 0.1779], ["N", 0.1667, 0.8333, 0.1779], ["N", 0.0, 0.0, 0.1779], ["N", 0.1667, 0.3333, 0.1779], ["N", 0.3333, 0.6667, 0.1779], ["N", 0.3333, 0.1667, 0.1779], ["N", 0.5, 0.5, 0.1779], ["N", 0.6667, 0.8333, 0.1779], ["N", 0.5, 0.0, 0.1779], ["N", 0.6667, 0.3333, 0.1779], ["N", 0.8333, 0.6667, 0.1779], ["N", 0.8333, 0.1667, 0.1779], ["Ga", 0.0, 0.5, 0.2192], ["Ga", 0.1667, 0.8333, 0.2192], ["Ga", 0.0, 0.0, 0.2192], ["Ga", 0.1667, 0.3333, 0.2192], ["Ga", 0.3333, 0.6667, 0.2192], ["Ga", 0.3333, 0.1667, 0.2192], ["Ga", 0.5, 0.5, 0.2192], ["Ga", 0.6667, 0.8333, 0.2192], ["Ga", 0.5, 0.0, 0.2192], ["Ga", 0.6667, 0.3333, 0.2192], ["Ga", 0.8333, 0.6667, 0.2192], ["Ga", 0.8333, 0.1667, 0.2192], ["N", 0.1667, 0.6667, 0.2327], ["N", 0.3333, 1.0, 0.2327], ["N", 0.1667, 0.1667, 0.2327], ["N", 0.3333, 0.5, 0.2327], ["N", 0.5, 0.8333, 0.2327], ["N", 0.5, 0.3333, 0.2327], ["N", 0.6667, 0.6667, 0.2327], ["N", 0.8333, 1.0, 0.2327], ["N", 0.6667, 0.1667, 0.2327], ["N", 0.8333, 0.5, 0.2327], ["N", 0.0, 0.8333, 0.2327], ["N", 1.0, 0.3333, 0.2327], ["H", 0.3333, 1.0, 0.2542], ["H", 0.1667, 0.1667, 0.2542], ["H", 0.3333, 0.5, 0.2542], ["H", 0.5, 0.8333, 0.2542], ["H", 0.6667, 0.6667, 0.2542], ["H", 0.6667, 0.1667, 0.2542], ["H", 0.8333, 0.5, 0.2542], ["H", 0.0, 0.8333, 0.2542], ["H", 1.0, 0.3333, 0.2542], ["Sc", 0.8329, 0.3425, 0.6492], ["N", 0.0817, 0.6076, 0.7456], ["O", 0.3437, 0.1713, 0.9611], ["O", 0.5464, 0.5079, 0.7629], ["Sc", 0.9885, 0.6511, 0.6537], ["O", 0.4142, 0.9242, 0.8007], ["O", 0.8664, 0.0626, 0.8234], ["O", 0.8373, 0.1835, 0.9602], ["O", 0.8469, 0.3623, 0.9094], ["O", 0.858, 0.4818, 0.856], ["Tm", 0.2409, 0.9569, 0.8113], ["Sc", 0.9346, 0.6214, 0.7167], ["N", 0.1742, 0.0026, 0.9136], ["N", 0.2158, 0.9579, 0.7643], ["Sc", 0.178, 0.6921, 0.928], ["N", 0.1954, 0.837, 0.9599], ["Sc", 0.2906, 0.8005, 0.6619], ["O", 0.0917, 0.2955, 0.6302], ["Sc", 0.9233, 0.1137, 0.6478], ["N", 0.0991, 0.8051, 0.843], ["O", 0.8802, 0.749, 0.7373], ["O", 0.7138, 0.494, 0.8074], ["O", 0.0065, 0.6984, 0.9128], ["Sc", 0.2756, 0.7434, 0.7616], ["O", 0.2031, 0.1053, 0.7048], ["Sc", 0.8382, 0.5211, 0.9342], ["O", 0.3349, 0.9742, 0.6829], ["O", 0.3287, 0.1424, 0.6341], ["N", 0.0751, 0.067, 0.8612], ["O", 0.5243, 0.0364, 0.959], ["Sc", 0.2769, 0.1932, 0.7731], ["O", 0.1033, 0.072, 0.7996], ["Sc", 0.7553, 0.6027, 0.7715], ["O", 0.9422, 0.7894, 0.6806], ["Tm", 0.5051, 0.8017, 0.8105], ["Sc", 0.8638, 0.8943, 0.7112], ["O", 0.1643, 0.3264, 0.9628], ["O", 0.2322, 0.4141, 0.6912], ["N", 0.3675, 0.6532, 0.7335], ["Sc", 0.5049, 0.3777, 0.8148], ["N", 0.1533, 0.8156, 0.6348], ["N", 0.4717, 0.4783, 0.6352], ["N", 0.6905, 0.1237, 0.7506], ["Sc", 0.8319, 0.0233, 0.9391], ["O", 0.3139, 0.3596, 0.8018], ["O", 0.1198, 0.6594, 0.6861], ["Sc", 0.9383, 0.9321, 0.828], ["O", 0.682, 0.3482, 0.9588], ["O", 0.3314, 0.6389, 0.7911], ["N", 0.7485, 0.1443, 0.6674], ["Sc", 0.3097, 0.0278, 0.7237], ["O", 0.022, 0.3139, 0.8585], ["Sc", 0.9317, 0.1242, 0.8764], ["O", 0.4993, 0.4896, 0.9631], ["N", 0.5108, 0.1853, 0.9078], ["Sc", 0.0385, 0.8519, 0.9429], ["O", 0.5453, 0.7614, 0.8522], ["Sc", 0.101, 0.2107, 0.7161], ["Tm", 0.1573, 0.0063, 0.6623], ["Sc", 0.8407, 0.8192, 0.6472], ["O", 0.8334, 0.7547, 0.8595], ["O", 0.4188, 0.1755, 0.8031], ["Tm", 0.7539, 0.2551, 0.7108], ["O", 0.0008, 0.0025, 0.9614], ["Sc", 0.5026, 0.0901, 0.771], ["Tm", 0.5327, 0.8599, 0.8909], ["Sc", 0.9406, 0.4132, 0.7593], ["O", 0.999, 0.5002, 0.6291], ["O", 0.3511, 0.8423, 0.9109], ["N", 0.001, 0.9889, 0.6308], ["N", 0.6599, 0.3201, 0.6316], ["Sc", 0.5697, 0.394, 0.7272], ["O", 0.6428, 0.8692, 0.7757], ["Sc", 0.1757, 0.1711, 0.9385], ["Tm", 0.8376, 0.0834, 0.7761], ["Tm", 0.3084, 0.1909, 0.88], ["O", 0.8436, 0.6803, 0.9605], ["O", 0.9878, 0.3025, 0.7873], ["O", 0.9662, 0.057, 0.6831], ["Tm", 0.0928, 0.2566, 0.8196], ["Tm", 0.2858, 0.4734, 0.6493], ["Sc", 0.0083, 0.9051, 0.7654], ["O", 0.8134, 0.6408, 0.6308], ["Sc", 0.1656, 0.5376, 0.7118], ["O", 0.3277, 0.3115, 0.9139], ["O", 0.9804, 0.3423, 0.722], ["Sc", 0.6716, 0.1743, 0.9305], ["N", 0.6736, 0.5123, 0.9113], ["O", 0.4779, 0.9595, 0.6334], ["O", 0.5742, 0.2788, 0.6926], ["Sc", 0.8927, 0.6483, 0.831], ["N", 0.7182, 0.895, 0.6325], ["Tm", 0.6102, 0.6188, 0.8718], ["O", 0.0162, 0.5212, 0.9598], ["O", 0.5842, 0.5377, 0.6988], ["Sc", 0.5827, 0.9014, 0.7384], ["Sc", 0.9981, 0.4609, 0.8763], ["O", 0.6548, 0.8458, 0.7022], ["O", 0.0105, 0.1694, 0.9164], ["Sc", 0.0453, 0.8622, 0.8784], ["Sc", 0.3614, 0.5055, 0.7659], ["O", 0.844, 0.4766, 0.6793], ["Tm", 0.5002, 0.1418, 0.6561], ["N", 0.7309, 0.0409, 0.9046], ["N", 0.777, 0.4509, 0.7404], ["N", 0.8906, 0.7758, 0.7973], ["Tm", 0.6467, 0.6604, 0.9414], ["N", 0.5, 0.3852, 0.8572], ["O", 0.2418, 0.3171, 0.7471], ["N", 0.9492, 0.0356, 0.7427], ["O", 0.5625, 0.7046, 0.9069], ["N", 0.4056, 0.7009, 0.6644], ["Sc", 0.3542, 0.0067, 0.9328], ["Sc", 0.6025, 0.9151, 0.6607], ["Tm", 0.6342, 0.4722, 0.6595], ["Tm", 0.6632, 0.3605, 0.8787], ["O", 0.6923, 0.8527, 0.9619], ["O", 0.4198, 0.9299, 0.7405], ["Sc", 0.4766, 0.6402, 0.6993], ["Sc", 0.4992, 0.3381, 0.9357], ["O", 0.4405, 0.2039, 0.7462], ["Tm", 0.0277, 0.3566, 0.9365], ["O", 0.1416, 0.5215, 0.9071]]}, "definitions": "The barrier for holes is the channel's valence edge less the insulator's, and that for electrons is the insulator's conduction edge less the channel's. By our own rule, the glass's valence edge passes over one filled level for every 20 anions, which in oxides usually puts it 0.2 to 0.7 eV under the highest, and with nitrogen can put it further. Its conduction edge passes over up to as many empty levels that are spread over fewer than ten atoms.", "run_times": ["r²SCAN and HSE06 on the channel's crystal in our DFT code (4 atoms): 11 s on 16 vCPUs (Intel Xeon).", "melt, quench and vibrations of the glass with PET-MAD, 6 runs (106 atoms): 1,548 to 1,839 s each on 4 vCPUs (AMD EPYC).", "r²SCAN relaxation of the glass in our DFT code, 6 runs (106 atoms): 360 to 896 s each on 16 vCPUs (Intel Xeon).", "levels of the glass in our DFT code, once with HSE06 and twice with dielectric-dependent PBE0, 6 runs (106 atoms): 479 to 901 s each on 16 vCPUs (Intel Xeon).", "melt and quench of the insulator on the channel with PET-MAD, 10 runs (291 atoms): 1,025 to 1,827 s each on 16 vCPUs (AMD EPYC).", "r²SCAN relaxation of the stack in our DFT code, 10 runs (381 atoms): 615 to 1,310 s each on 16 vCPUs (Intel Xeon)."]}